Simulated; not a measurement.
{"molecule": "GaI2", "what": "The cross section and rate for the ionisation of gallium diiodide by electrons, with its polarisability, in the gas", "formula": "GaI2", "about": "Each species is calculated as one molecule in vacuum, in its lowest form found. Molecules are chosen to fill series, and some have never been made.", "series": ["The ions of MI2, in the gas", "The ions of GaIX, in the gas", "The ions of GaX2, in the gas", "The ions of GaH₂₋ₙIₙ, in the gas", "The ions of GaMe₂₋ₙIₙ, in the gas", "The ions of GaF₂₋ₙIₙ, in the gas", "The ions of GaCl₂₋ₙIₙ, in the gas", "The ions of GaBr₂₋ₙIₙ, in the gas", "The ions of GaIₙ, in the gas"], "method": {"structure": "The lowest form found of the neutral, a doublet, from starts that the learned potential OrbMol-v2 proposed. It was relaxed in ωB97X-D3(BJ), in PySCF.", "cross_section": "The binary-encounter-Bethe (BEB) model of Kim and Rudd (Phys. Rev. A 50, 3954), a formula with no fitted constant, on the binding and kinetic energies of Hartree–Fock orbitals from PySCF 2.15.1. Those are in def2-TZVP. The level with the largest share (94%) of the orbital that ωB97X-D3(BJ)'s ion lacks is moved to ωB97M-V's vertical ionisation energy, as is any that lies above that, and the others keep Hartree–Fock's energies, which are often too deep. The rates depend strongly on those levels, so they're rougher than the peak. It's the total over all the ions that a collision gives, but leaves out excitation followed by autoionisation. Orbitals of like energies are listed together. Atoms beyond Ne have that basis uncontracted, and SBKJC core potentials, after Huo and Kim (Chem. Phys. Lett. 319, 576). Ionisation from those cores is left out.", "on_G₀W₀'s_levels": "The same sum, on ωB97X-D3(BJ)'s orbitals in that basis, with their binding energies from PySCF's G₀W₀ (density-fitted, by analytic continuation), and with no level moved. Each estimates a band of the photoelectron spectrum, without spin–orbit coupling, though beyond about 20 eV a real band often breaks up into satellites. Levels that DFT puts deeper than 40 eV only keep DFT's energies, and are marked so. A level's make-up is Löwdin's, in the free atoms' orbitals. Each spin has levels of its own, which only roughly stand for the ion's multiplets.", "dipole_and_polarisability": "ωB97M-V without its VV10 term, in PySCF, with all electrons in x2c-TZVPPall and diffuse functions. The polarisability is the electronic part alone, from the dipole in small static fields."}, "checks_against_measurements": ["On 13 measured peak cross sections of main-group molecules (etchants, CO2 and halides of Si, Ga, Ge and Sn), BEB on Hartree–Fock's levels is off by a mean of 1.54 Å² (20.6%), and it misses the limits that were set beforehand (20% in values, 50% in their differences, and 85% of those with the right sign). Its mean signed error is -9.8%, and its largest is 3.71 Å². Its differences between related molecules are 38% off, and 10 of the 11 that are clearly not zero have the right sign. On those 13, BEB on G₀W₀'s levels is off by 22.7%, and misses the limits too. On 7 more (alcohols, oxides of nitrogen and C2H2), which are too few to judge, the two are off by 12.5% and 20.6%, or 16.1% and 19.5% with a rough value for SiMe4.", "The rates, and the cross sections away from the peak, aren't checked.", "On 240 measured photoelectron bands up to 20 eV, of 50 small closed-shell molecules with no metal (matched in order), G₀W₀ is off by a mean of 0.24 eV (1.6%) and at most 1.0 eV, which passes the limit of 3% that was set beforehand. On 58 measured first bands of closed shells, many with heavy atoms, G₀W₀ is off by a mean of 0.15 eV (1.3%) and at most 0.5 eV, which passes the limit of 3% that was set beforehand. Radicals' aren't checked.", "On 16 measured polarisabilities (of hydrides, halides, three metallocenes and OsO4), ωB97M-V is off by a mean of 0.31 Å³ (3.6%), which passes the limit of 6% that was set beforehand, as do its trends. It had no case like this one, so this counts as unchecked."], "vertical_ionisation_energy_eV": {"ωB97M-V": 8.25, "PBE0-D3(BJ)": 8.21, "r²SCAN-D4": 8.28, "B2GP-PLYP-D3(BJ)": 8.11, "CCSD(T)": 8.1}, "Hartree–Fock_orbitals_[binding_eV,kinetic_eV,electrons]": [[8.8, 19.4, 1, "moved to the ionisation energy"], [10.2, 14.1, 3], [10.4, 13.7, 1], [10.8, 12.7, 3], [11.2, 12.9, 1], [11.2, 16.8, 1], [12.1, 16.2, 1], [14.3, 16.1, 1], [15.5, 16.4, 1], [24.2, 12.8, 3], [24.8, 12.3, 1], [33.6, 352.0, 10], [124.8, 166.7, 6], [180.8, 88.6, 2]], "BEB_cross_section_Å²": {"10 eV": 0.249, "12 eV": 1.61, "15 eV": 4.33, "20 eV": 7.84, "30 eV": 11.5, "50 eV": 13.5, "70 eV": 13.2, "100 eV": 12.1, "200 eV": 8.95, "500 eV": 5.1, "1000 eV": 3.1}, "its_peak": {"eV": 55, "Å²": 13.5}, "BEB_rate_coefficient_for_Maxwellian_electrons_m³_per_s": {"kT = 2 eV": {"value": 7.9e-16, "with_the_methods'_highest_and_lowest_ionisation_energies": [7.8e-16, 8.1e-16]}, "kT = 3 eV": {"value": 5.4e-15, "with_the_methods'_highest_and_lowest_ionisation_energies": [5.4e-15, 5.6e-15]}, "kT = 5 eV": {"value": 2.9e-14, "with_the_methods'_highest_and_lowest_ionisation_energies": [2.9e-14, 3e-14]}, "kT = 10 eV": {"value": 1.2e-13, "with_the_methods'_highest_and_lowest_ionisation_energies": [1.2e-13, 1.2e-13]}}, "on_G₀W₀'s_levels": {"G₀W₀_levels_[binding_eV,kinetic_eV,electrons,make-up]": [[8.3, 21.1, 1, "49% I 5p, 27% Ga 4s"], [9.8, 14.7, 3, "99% I 5p"], [10.0, 14.4, 1, "99% I 5p"], [10.4, 13.1, 3, "88% I 5p"], [10.6, 13.4, 1, "83% I 5p"], [10.9, 17.7, 1, "78% I 5p"], [11.5, 17.3, 1, "82% I 5p"], [13.7, 17.4, 1, "48% I 5p, 40% Ga 4s"], [14.4, 17.7, 1, "48% Ga 4s, 41% I 5p"], [21.1, 17.9, 3, "83% I 5s"], [21.5, 17.5, 1, "82% I 5s"], [27.3, 351.8, 10, "99% Ga 3d"], [106.7, 165.6, 6, "100% Ga 3p", "DFT's"], [157.5, 87.9, 2, "100% Ga 3s", "DFT's"]], "BEB_cross_section_Å²": {"10 eV": 0.266, "12 eV": 2.02, "15 eV": 4.91, "20 eV": 8.54, "30 eV": 12.5, "50 eV": 14.5, "70 eV": 14.2, "100 eV": 13.0, "200 eV": 9.65, "500 eV": 5.53, "1000 eV": 3.37}, "its_peak": {"eV": 54, "Å²": 14.5}, "BEB_rate_coefficient_for_Maxwellian_electrons_m³_per_s": {"kT = 2 eV": 9.1e-16, "kT = 3 eV": 6.2e-15, "kT = 5 eV": 3.3e-14, "kT = 10 eV": 1.4e-13}, "agreement": "Its first level, at 8.34 eV, is within 1% of ωB97M-V's vertical ionisation energy without its spin–orbit shift. Its peak is 8% above that on Hartree–Fock's levels, and its rate at kT = 3 eV is 14% above theirs."}, "in_ωB97M-V": {"dipole_moment_D": 1.25, "mean_polarisability_Å³": 16.3}, "atoms_in_ωB97X-D3(BJ)_Å": "Ga 0.000 0.000 0.000; I -2.328 -0.601 0.648; I 1.291 -1.502 -1.508", "run_times": ["ωB97X-D3(BJ) relaxations of a neutral species, with its vibrations, and its single points in four functionals and with spin–orbit coupling, and its ions at that structure, its Hartree–Fock orbitals and its dipole in small fields, in PySCF (3 atoms): 335 s on 4 vCPUs (AMD EPYC).", "ωB97X-D3(BJ) single points of a neutral and its cation, with the neutral's Hartree–Fock orbitals and G0W0 levels, in PySCF (3 atoms): 98 s on 4 vCPUs (AMD EPYC)."]}